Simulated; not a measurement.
{"title": "HF splitting its H–F bond over InF₄ and O, with H₂O as the proton's relay, on fluorinated bixbyite In₂O₃(111), with 10.1 F per nm²", "sort": "a cation's further halogenation", "process": "chemical etching, by neutral molecules or atoms in a vacuum, with no ions, light or solvent", "equation": "*InF₄ + *O + HF(g) + H₂O(g) → *InF₄–F + *O–H + H₂O(g)", "notation": "A star marks an atom that is bound to the rest of the solid, a dot a dangling bond, and (g) one molecule or atom in the gas. A cation is written with every halogen that touches it, shared ones included, and without its other anions, so that isn't its valence.", "surface": "fluorinated bixbyite In₂O₃(111), with 10.1 F per nm².", "molecules": ["HF, hydrogen fluoride", "H₂O, water"], "series": [{"series": "A molecule parts over two of the surface's atoms (the etchant: HF; the surface: fluorinated bixbyite In₂O₃(111), with 10.1 F per nm²; the site: 1; the cation's halogens: F₄; the atoms to which its halves are drawn: In and O)", "what_changes": "the proton's relay", "here": "H₂O"}, {"series": "A molecule parts over two of the surface's atoms (the etchant: HF; the proton's relay: H₂O; the cation's halogens: F₄; the atoms to which its halves are drawn: a cation and O)", "what_changes": "the surface and its site", "here": "fluorinated bixbyite In₂O₃(111), with 10.1 F per nm²; site 1, In and O"}], "method": {"slab": "The slab was cut from the bulk crystal, with 3 trilayers, of which the lowest is held. Some of the top layer's O were each exchanged for two F, at places that were sought with the learned potential PET-MAD and ranked in r²SCAN+rVV10. That layer is a disordered oxyfluoride, with one F in nine below the plane of its In. Its back is bare and relaxed. For this record DFT relaxed all but the 40 held atoms of the slab's 129 (In₄₈O₆₃F₁₈), in a periodic cell of 14.32 by 14.32 Å at 120° (1.78 nm²) that is 25 Å high. The cell's sides and the held atoms' places were set beforehand, with our DFT code, another plane-wave PAW code.", "dft": "Plane-wave PAW DFT in VASP 6.6.1, with a cutoff of 500 eV, the Γ point alone, Gaussian smearing of 0.01 eV and a dipole correction. Each gas is one molecule in a box, at the same cutoff. The PAW datasets are VASP's F_GW_new, H_GW, In_d and O_GW_new, whose projectors are applied in real space on slabs. Structures were converged on r²SCAN+rVV10's own forces, to 0.03 eV/Å unless a doubt says otherwise, by our optimiser, in which a learned potential only chooses the next point. Each energy is then a single point from a fresh start, with its total moment held at a whole number. Where a closed shell on a slab had orbitals that polarise easily, or a narrow gap, a start with opposed moments was tried too, and a triplet if that won, if the gap was narrow or, in r²SCAN+rVV10, if one atom had filled and empty levels close together. A molecule with a small gap was tried at other total moments. Other methods began from r²SCAN+rVV10's moments, and on a slab kept an open shell's total. The lowest state is given, and that search can miss a lower one. The values in HSE06-D3(BJ), rev-vdW-DF2 and RPBE are such single points on r²SCAN+rVV10's structures, and not those methods' own minima or saddles. RPBE has no dispersion term, so can put a state that dispersion binds, as it does a large adsorbed molecule, far too high. Short launches in RPBE start each run, seed its spins, and print the charges of r²SCAN+rVV10's orbitals, which they then hold still. Their energies and forces, of which VASP can warn, aren't used. HSE06's exact exchange is on VASP's coarser grid (PRECFOCK = Fast), which by an estimate puts about 1% of such cases off by 0.02 to 0.05 eV, or over 10% of a small value.", "search": "Paths were searched with the potential PET-MAD (PET-MAD-S 1.6, learned from r²SCAN without spin), with D3(BJ) added. From 2 choices of reacting atoms it relaxed 165 poses with the bonds half made, tried to climb from 15 of them to saddles, and drove the bonds from 16 other starts, and found 15 paths, repeats included. 4 of the lowest paths were then tried in DFT. The record gives one that runs downhill from the gas if there is one, and otherwise the lowest, preferring those without side reactions. Each saddle has a negative curvature in DFT, and was followed down on both sides. A lower path, or another reaction altogether, may exist. Any barrier between the gas and the path's start wasn't searched for in DFT. Beside those counts, a second search from 32 new starts, with another learned potential, offered DFT no further path.", "zero_point_terms": "They are harmonic, from the vibrations of 15 atoms at and around the reacting bonds, with all the others held. DFT's are from central differences of 0.03 Å, which soften the turning of an X–H, so that a free H₂'s or HF's reads up to about 200i cm⁻¹. "}, "known_errors": ["This sort of step hasn't been checked against measurements. Where 17 saddles from the same search were set against experiments, mostly for small molecules on silicon and metals, r²SCAN+rVV10's energy from the gas was off by 0.38 eV on average (70% of their mean size), and too low in 16. These checks, and any counts of repeated searches, are from calculations in our DFT code, another code. The quickest 26 of 28 steps that were searched afresh in both codes had the same sort of outcome, though in one a search found only a part of the path. Their r²SCAN+rVV10 barriers and other energies differed by a mean 0.018 eV (under 2%), and by at most 0.05 eV but for two reaction energies (0.13 and 0.28 eV), whose searches probably found different products. The other 2 weren't compared.", "In a random 44 steps with a whole barrier, a harder search from another seed moved that by a mean 0.04 eV (3%), and lowered no highest saddle by over 0.05 eV, but in two it found only a barrier 0.3 or 0.5 eV (5 or 48%) higher. Of eight with a partial or stray path, it lowered one by 1.05 eV (75% of those barriers' mean). Of 11 with no barrier, it gave a saddle in one. ", "Energies are electronic ones, extrapolated to no smearing, with no zero-point, thermal or entropy terms and no spin–orbit coupling. They hold for this slab and coverage, and the slab's size wasn't varied for this case."], "doubts": ["Some of these results are doubtful; see the notes after them."], "reacting_bonds": {"mechanism_searched": "The molecule's F goes to In. Its H goes to O. The proton goes by way of H₂O, which takes it and gives up one of its own.", "site_and_mechanism": "over two bonded atoms", "bonds_to_form": ["In105–F130", "O132–H131", "O89–H133"], "bonds_to_break": ["F130–H131", "O132–H133"], "bonds_free_to_break_or_stay": ["In105–O89"]}, "outcome": "One saddle was found on the path. The step's largest rise is from the adsorbed complex to the products apart. The reacting atom loses a halogen on the way, and only regains one once the second molecule has left, so the path doesn't end in the named product.", "values": [{"quantity": "barrier", "definition": "The energy of the saddle less that of the adsorbed complex. The path itself starts 1.03 eV above the latter, and no barrier between those two was calculated.", "eV": {"r²SCAN+rVV10": 2.26, "HSE06-D3(BJ)": 2.48, "rev-vdW-DF2": 2.08, "RPBE": 1.74}, "agreement": "The slab's 3 methods with dispersion span 0.40 eV, or 18% of r²SCAN+rVV10's value.", "zero_point_term_to_add_eV": {"r²SCAN+rVV10": -0.07}}, {"quantity": "saddle's energy from the gas", "definition": "The energy of the saddle less that of the reactants apart. It's negative where the saddle lies below the gas's level.", "eV": {"r²SCAN+rVV10": -0.32, "HSE06-D3(BJ)": 0.07, "rev-vdW-DF2": -0.06, "RPBE": 0.82}, "agreement": "The slab's 3 methods with dispersion disagree on the sign, and span 0.39 eV, or 122% of r²SCAN+rVV10's value. RPBE, without dispersion, has the opposite sign to r²SCAN+rVV10.", "zero_point_term_to_add_eV": {"r²SCAN+rVV10": 0.11}}, {"quantity": "reverse barrier, with further reactions", "definition": "The energy of the saddle less that of the path's end. It isn't that of the equation as written, since other bonds have changed too (in the path's end, In105–F122 parted).", "eV": {"r²SCAN+rVV10": 1.02, "HSE06-D3(BJ)": 1.01, "rev-vdW-DF2": 0.81, "RPBE": 0.56}, "agreement": "The slab's 3 methods with dispersion span 0.21 eV, or 21% of r²SCAN+rVV10's value.", "zero_point_term_to_add_eV": {"r²SCAN+rVV10": -0.11}}, {"quantity": "largest rise", "definition": "Each method's own largest rise from one state to a later one, between the reactants and the products, among the states that it calculated. In r²SCAN+rVV10 it's from the adsorbed complex to the products apart. In r²SCAN+rVV10 its surface after the step lies 0.77 eV above the lowest product found, so a better way to the gas may need up to that much less.", "eV": {"r²SCAN+rVV10": 2.39, "HSE06-D3(BJ)": 2.48, "rev-vdW-DF2": 2.08, "RPBE": 1.74}, "agreement": "The slab's 3 methods with dispersion span 0.40 eV, or 17% of r²SCAN+rVV10's value.", "zero_point_term_to_add_eV": {"r²SCAN+rVV10": -0.1}}, {"quantity": "adsorption energy", "definition": "The energy of the adsorbed complex less that of the reactants apart. It's negative where the gas binds, before it reacts. Only places near the reacting sites were searched.", "eV": {"r²SCAN+rVV10": -2.58, "HSE06-D3(BJ)": -2.42, "rev-vdW-DF2": -2.14, "RPBE": -0.93}, "agreement": "The slab's 3 methods with dispersion agree on the sign, and span 0.44 eV, or 17% of r²SCAN+rVV10's value. RPBE, without dispersion, has the same sign as r²SCAN+rVV10.", "zero_point_term_to_add_eV": {"r²SCAN+rVV10": 0.18}}, {"quantity": "reaction energy", "definition": "The energy of the products apart less that of the reactants apart. It's negative where the step releases energy. The surface after was relaxed from this path's end, and may not be in its lowest form.", "eV": {"r²SCAN+rVV10": -0.19, "HSE06-D3(BJ)": -0.01, "rev-vdW-DF2": -0.07, "RPBE": 0.09}, "agreement": "The slab's 3 methods with dispersion agree on the sign, and span 0.18 eV, or 95% of r²SCAN+rVV10's value. RPBE, without dispersion, has the opposite sign to r²SCAN+rVV10.", "zero_point_term_to_add_eV": {"r²SCAN+rVV10": 0.09}}, {"quantity": "reaction energy to the lowest product found", "definition": "The same equation's energy, to the lowest product found, which another step's search on this surface had reached in another program, and DFT relaxed again here. No path to that product was calculated. This case's series take this value. Its route or site: over two bonded atoms. In it O89 is bonded to H133, In107, In105 and In93; In105 is bonded to F116, O86, F122, F119, O89, F127 and F130; F130 is bonded to In63, In107 and In105; H133 is bonded to O89. The lowest product also has O89–In93 and In102–F118 formed, and In63–O89, O89–In102 and In107–F116 parted, which its energy includes. In the lowest product F130 lies 2.0 Å under In105, where it may not get directly from the gas.", "eV": {"r²SCAN+rVV10": -0.97, "HSE06-D3(BJ)": -0.7, "rev-vdW-DF2": -0.72, "RPBE": -0.2}, "agreement": "The slab's 3 methods with dispersion agree on the sign, and span 0.27 eV, or 28% of r²SCAN+rVV10's value. RPBE, without dispersion, has the same sign as r²SCAN+rVV10."}, {"quantity": "reaction energy before anything leaves, with further reactions", "definition": "The energy of the path's end less that of the reactants apart. It isn't that of the equation as written, since other bonds have changed too (in the path's end, In105–F122 parted).", "eV": {"r²SCAN+rVV10": -1.34, "HSE06-D3(BJ)": -0.94, "rev-vdW-DF2": -0.87, "RPBE": 0.25}, "agreement": "The slab's 3 methods with dispersion agree on the sign, and span 0.47 eV, or 35% of r²SCAN+rVV10's value. RPBE, without dispersion, has the opposite sign to r²SCAN+rVV10.", "zero_point_term_to_add_eV": {"r²SCAN+rVV10": 0.23}}, {"quantity": "desorption energy of what leaves, with further reactions", "definition": "The energy of the products apart less that of the path's end. It includes the surface's relaxation afterwards, and no barrier to it was searched for. In r²SCAN+rVV10 its surface after the step lies 0.77 eV above the lowest product found, so a better way to the gas may need up to that much less. It isn't that of the equation as written, since other bonds have changed too (in the path's end, In105–F122 parted).", "eV": {"r²SCAN+rVV10": 1.14, "HSE06-D3(BJ)": 0.93, "rev-vdW-DF2": 0.8, "RPBE": -0.16}, "agreement": "The slab's 3 methods with dispersion agree on the sign, and span 0.34 eV, or 30% of r²SCAN+rVV10's value. RPBE, without dispersion, has the opposite sign to r²SCAN+rVV10.", "zero_point_term_to_add_eV": {"r²SCAN+rVV10": -0.14}}], "states": {"about": "All of these are r²SCAN+rVV10's, unless a key names another method. An atom's number is its place in the cell, and a bonded neighbour is any atom within about 1.3 times the sum of the covalent radii, which at a saddle can be a mere contact. Energies count from the surface before the step, with any arriving gas far away. An imaginary wavenumber is from DFT's curvature along a direction that the optimiser's model gave, so its size is roughly a lower limit. Stiff vibrations are the harmonic ones above 1300 cm⁻¹, of the atoms around the reacting bonds alone. A slab's gap and edges are those of the whole thin slab at its k-points, surface states and underside included, so they aren't the material's own. Where a molecule has no bound empty level, its LUMO is a state of its box. The dipole is the whole cell's, and is positive where its positive end is on top. Bader's charges are from VASP's smooth valence density, in basins that critic2 found, and in tests lay up to 0.23 e from those of our DFT code (about 6% of Si's, and 10% of H's). ", "in_order": [{"state": "the surface before the step", "is": "a minimum", "lengths_Å": {"In105–O89": 2.14}, "bonded_neighbours_Å": {"O89": "In107 2.12, In105 2.14, In63 2.14, In102 2.39", "In105": "F116 2.08, F122 2.17, F119 2.17, F127 2.33, O86 2.11, O89 2.14"}, "bader_charges_e": {"O89": -1.27, "In105": 2.08}, "gap_eV": {"r²SCAN+rVV10": 1.51, "HSE06-D3(BJ)": 2.5}, "band_edges_from_the_vacuum_eV": {"r²SCAN+rVV10": {"highest_filled": -7.67, "lowest_empty": -6.16}, "HSE06-D3(BJ)": {"highest_filled": -8.45, "lowest_empty": -5.96}}, "dipole_e_Å": -1.12}, {"state": "the first arriving gas", "is": "a molecule of HF", "lengths_Å": {"F130–H131": 0.92}, "stiff_vibrations_per_cm": [4055], "bonded_neighbours_Å": {"F130": "H131 0.92", "H131": "F130 0.92"}, "bader_charges_e": {"F130": -0.77, "H131": 0.77}, "homo_lumo_gap_eV": {"r²SCAN+rVV10": 9.72, "HSE06-D3(BJ)": 10.73}}, {"state": "the second arriving gas", "is": "a molecule of H₂O", "lengths_Å": {"O132–H133": 0.96}, "stiff_vibrations_per_cm": [1629, 3778, 3882], "bonded_neighbours_Å": {"O132": "H133 0.96, H134 0.96", "H133": "O132 0.96"}, "bader_charges_e": {"O132": -1.25, "H133": 0.62}, "homo_lumo_gap_eV": {"r²SCAN+rVV10": 7.19, "HSE06-D3(BJ)": 7.95}}, {"state": "the adsorbed complex", "is": "a minimum off the path, the lowest that was found with the gas whole, which may lie at another site", "energy_eV": -2.58, "lengths_Å": {"O132–H131": 4.31, "F130–H131": 1.09, "O132–H133": 1.0, "F130–In105": 2.13, "O132–In107": 2.16}, "stiff_vibrations_per_cm": [1672, 1699, 3176, 3227], "bonded_neighbours_Å": {"In105": "O89 2.03, O86 2.13, O81 2.23, F130 2.13, F116 2.13, F127 2.23", "In107": "O109 2.06, O89 2.12, O132 2.16, O78 2.20, F128 2.17, F110 2.20", "F130": "H131 1.09, In105 2.13", "H131": "F130 1.09, F119 1.20", "O132": "H133 1.00, H134 1.00, In107 2.16", "H133": "O132 1.00"}, "bader_charges_e": {"In105": 2.03, "In107": 2.03, "F130": -0.76, "H131": 0.76, "O132": -1.3, "H133": 0.7, "sum over the atoms from the gas": 0.1}, "gap_eV": {"r²SCAN+rVV10": 1.55, "HSE06-D3(BJ)": 2.54}, "dipole_e_Å": -1.22, "other_bonds_since_the_reactants": "O81–In105, In93–F116, In107–O132 and F119–H131 formed, and O89–In102, In105–F119 and In105–F122 parted"}, {"state": "the path's start", "is": "a minimum", "energy_eV": -1.55, "lengths_Å": {"In105–F130": 2.19, "O132–H131": 1.32, "O89–H133": 5.46, "F130–H131": 1.06, "O132–H133": 0.96, "In105–O89": 2.2}, "other_bonds_since_the_reactants": "In108–F118 formed"}, {"state": "the saddle", "is": "a saddle", "energy_eV": -0.32, "lengths_Å": {"In105–F130": 2.01, "O132–H131": 1.01, "O89–H133": 1.21, "F130–H131": 1.56, "O132–H133": 1.23, "In105–O89": 2.18}, "angles_deg": {"H131–F130–In105": 101, "O89–In105–F130": 100, "F130–H131–O132": 150, "H133–O132–H131": 98, "O132–H133–O89": 171, "In105–O89–H133": 86}, "imaginary_wavenumber_per_cm": 502, "stiff_vibrations_per_cm": [1599, 1609, 1668, 2918, 3035], "bonded_neighbours_Å": {"O89": "H133 1.21, In107 2.13, In105 2.18, In102 2.27", "In105": "F130 2.01, F127 2.20, F119 2.21, F116 2.21, O86 2.13, O89 2.18", "F130": "In105 2.01", "H131": "O132 1.01", "O132": "H131 1.01, H134 1.02, H133 1.23", "H133": "O89 1.21, O132 1.23"}, "bader_charges_e": {"O89": -1.26, "In105": 2.07, "F130": -0.73, "H131": 0.71, "O132": -1.32, "H133": 0.61}, "gap_eV": {"r²SCAN+rVV10": 1.47, "HSE06-D3(BJ)": 2.46}, "dipole_e_Å": -1.25, "other_bonds_since_the_reactants": "In93–F116, In96–F121 and In108–F118 formed, and In63–O89 and In105–F122 parted"}, {"state": "the path's end", "is": "a minimum", "energy_eV": -1.34, "lengths_Å": {"In105–F130": 2.01, "O132–H131": 1.02, "O89–H133": 0.99, "F130–H131": 1.53, "O132–H133": 2.9, "In105–O89": 2.23}, "stiff_vibrations_per_cm": [1640, 2841, 3165, 3711], "bonded_neighbours_Å": {"O89": "H133 0.99, In107 2.20, In105 2.23, In63 2.36", "In105": "F130 2.01, F127 2.17, F116 2.22, F119 2.23, O86 2.15, O89 2.23", "F130": "In105 2.01", "H131": "O132 1.02", "O132": "H134 0.97, H131 1.02, In107 2.16", "H133": "O89 0.99"}, "bader_charges_e": {"O89": -1.32, "In105": 2.09, "F130": -0.71, "H131": 0.71, "O132": -1.29, "H133": 0.66}, "gap_eV": {"r²SCAN+rVV10": 1.5, "HSE06-D3(BJ)": 2.49}, "dipole_e_Å": -1.12, "other_bonds_since_the_reactants": "In93–F116, In107–O132 and In108–F118 formed, and O89–In102 and In105–F122 parted"}, {"state": "the surface after the step", "is": "a minimum", "lengths_Å": {"In105–F130": 1.94, "O89–H133": 0.98, "In105–O89": 3.1}, "stiff_vibrations_per_cm": [3485], "bonded_neighbours_Å": {"O89": "H133 0.98, In63 2.14, In107 2.19, In102 2.45", "In105": "F130 1.94, F122 2.15, F116 2.16, F119 2.17, F127 2.40, O86 2.25", "F130": "In105 1.94", "H133": "O89 0.98"}, "bader_charges_e": {"O89": -1.32, "In105": 2.09, "F130": -0.69, "H133": 0.65}, "gap_eV": {"r²SCAN+rVV10": 1.49, "HSE06-D3(BJ)": 2.47}, "band_edges_from_the_vacuum_eV": {"r²SCAN+rVV10": {"highest_filled": -8.03, "lowest_empty": -6.54}, "HSE06-D3(BJ)": {"highest_filled": -8.81, "lowest_empty": -6.34}}, "dipole_e_Å": -1.5, "other_bonds_since_the_reactants": "In108–F118 formed"}, {"state": "the leaving gas", "is": "a molecule of H₂O", "lengths_Å": {"O132–H131": 0.96}, "stiff_vibrations_per_cm": [1637, 3787, 3891], "bonded_neighbours_Å": {"H131": "O132 0.96", "O132": "H134 0.96, H131 0.96"}, "bader_charges_e": {"H131": 0.62, "O132": -1.25}, "homo_lumo_gap_eV": {"r²SCAN+rVV10": 7.19, "HSE06-D3(BJ)": 7.95}}]}, "structures": {"about": "Positions in Å of the reacting groups and the atoms that hold them, with the vacuum along +z. The minima and saddles are r²SCAN+rVV10's. The slab is periodic in its plane, so two bonded atoms may be printed a cell apart.", "the path's start": "In63 3.77 4.30 10.18; O86 0.21 4.05 12.24; O89 3.30 4.25 12.33; In102 3.80 6.40 12.93; In105 1.69 3.73 13.75; In107 4.94 3.07 12.99; F116 3.27 2.42 14.25; F119 0.35 5.33 14.52; F122 2.91 5.45 14.64; F127 0.04 1.96 13.94; F130 1.34 3.33 15.87; H131 1.50 4.20 16.44; O132 1.82 5.36 16.98; H133 2.52 5.26 17.64; H134 2.25 5.74 16.18", "the saddle": "In63 3.82 4.33 10.06; O86 0.22 3.92 12.23; O89 3.34 4.30 13.24; In102 3.87 6.50 13.14; In105 1.48 3.32 13.83; In107 5.03 3.01 13.09; F116 3.09 1.80 13.92; F119 0.58 5.23 14.48; F122 3.74 6.38 15.18; F127 -0.13 1.84 14.02; F130 1.78 3.15 15.82; H131 3.27 3.60 15.94; O132 4.10 4.00 15.53; H133 3.66 4.22 14.40; H134 4.09 5.00 15.72", "the path's end": "In63 3.80 4.28 10.21; O86 0.19 3.90 12.23; O89 3.18 3.85 12.45; In102 3.94 6.81 12.91; In105 1.50 3.24 13.79; In107 5.05 2.95 13.16; F116 3.03 1.64 13.98; F119 0.44 5.08 14.50; F122 3.14 5.56 14.31; F127 -0.13 1.84 14.06; F130 2.20 3.31 15.67; H131 3.72 3.25 15.50; O132 4.68 3.46 15.23; H133 3.18 4.64 13.05; H134 4.71 4.43 15.29"}, "notes_on_the_results": {"doubts": ["The ending has many forms. This is the lowest that a search found in this cell, and an adsorbate may bring about a lower one. The slab's highest filled level lies in its lower half, about 0.3 eV inside the upper half's gap.", "The path's start lies 1.03 eV above the adsorbed complex. No path up to it was converged, so a higher saddle may lie there.", "By the path's start, In108–F118 formed too. The equation doesn't show that, and the energies include it.", "By the saddle, In96–F121 formed too. The equation doesn't show that, and the energies include it.", "By the path's end, In105–F122 parted too. The equation doesn't show that, and the energies include it."]}, "run_times": ["search for the step's paths with the learned potential PET-MAD and D3(BJ) (134 atoms): 6,896 s on 16 vCPUs (AMD EPYC).", "starts for a second search with the learned potential PET-MAD and D3(BJ) (134 atoms): 731 s on 8 vCPUs (AMD EPYC).", "searches for saddles and their ends with a learned potential, and not DFT (134 atoms): 350 s on one shared H100.", "r²SCAN+rVV10 relaxation in VASP, with the learned potential PET-MAD choosing the steps, 7 runs (129 to 134 atoms): 659 to 3,507 s each on 32 vCPUs (AMD EPYC).", "r²SCAN+rVV10 single point in VASP, after a rough start in RPBE, 10 runs (129 to 134 atoms): 479 to 813 s each on 32 vCPUs (AMD EPYC, Intel Xeon).", "r²SCAN+rVV10 relaxation of a molecule in VASP, with the learned potential PET-MAD choosing the steps, 3 runs (2 to 3 atoms): 79 to 115 s each on 8 vCPUs (AMD EPYC).", "r²SCAN+rVV10 single point of a molecule in VASP, after a rough start in RPBE, 3 runs (2 to 3 atoms): 91 to 113 s each on 8 vCPUs (AMD EPYC).", "r²SCAN+rVV10 search for saddles and their ends in VASP, with the learned potential PET-MAD choosing the steps (134 atoms): 17,917 s on 32 vCPUs (AMD EPYC).", "rev-vdW-DF2 single point in VASP, after a rough start in RPBE, 6 runs (129 to 134 atoms): 565 to 841 s each on 16 vCPUs (AMD EPYC, Intel Xeon).", "RPBE single point in VASP, after a rough start in RPBE, 6 runs (129 to 134 atoms): 360 to 702 s each on 16 vCPUs (AMD EPYC).", "HSE06-D3(BJ) single point in VASP, after a rough start in RPBE, 6 runs (129 to 134 atoms): 1,585 to 6,829 s each on 32 vCPUs (AMD EPYC, Intel Xeon).", "rev-vdW-DF2 single point of a molecule in VASP, after a rough start in RPBE, 3 runs (2 to 3 atoms): 34 to 38 s each on 8 vCPUs (AMD EPYC, Intel Xeon).", "RPBE single point of a molecule in VASP, after a rough start in RPBE, 3 runs (2 to 3 atoms): 19 to 20 s each on 8 vCPUs (AMD EPYC, Intel Xeon).", "HSE06-D3(BJ) single point of a molecule in VASP, after a rough start in RPBE, 3 runs (2 to 3 atoms): 25 to 30 s each on 8 vCPUs (AMD EPYC, Intel Xeon).", "r²SCAN+rVV10 force constants by finite differences in VASP, 5 runs (129 to 134 atoms): 10,211 to 23,461 s each on 32 vCPUs (AMD EPYC, Intel Xeon).", "r²SCAN+rVV10 force constants by finite differences in VASP, 3 runs (2 to 3 atoms): 263 to 425 s each on 8 vCPUs (AMD EPYC, Intel Xeon)."]}